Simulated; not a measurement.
{"formula": "VSb(SeO3)4", "space_group": "P2_1/c", "property": "refractive index and optical absorption", "method": {"name": "r²SCAN by independent particles, moved to HSE06's gap, without excitons, local fields, phonons or spin–orbit coupling", "program": "dft", "known_error": "We have no test on magnets, and in our tests on 54 other crystals with direct gaps over 1.2 eV, it missed the refractive index measured below the gap by 3% on average."}, "notes": ["The onsets share the error of HSE06's gap. In our tests on seven magnetic oxides of Ti or V, HSE06's gap was 0.9 to 2.2 eV wider than the measured one.", "Coordinates of k are in the reciprocal axes of the conventional cell.", "The remaining notes are on the crystal's structure and ground state.", "r²SCAN can choose the wrong magnetic order, or give one to a crystal that really has none."], "caution": "Some of these results are doubtful; see the notes after them.", "structure": {"cell": {"a": 8.05, "b": 8.091, "c": 8.108, "beta": 90.73}, "sites": [["V", "2a", 0, 0, 0], ["Sb", "2d", 0.5, 0, 0.5], ["Se", "4e", 0.1607, 0.1708, 0.3296], ["Se", "4e", 0.3252, 0.6664, 0.3337], ["O", "4e", 0.0285, 0.0351, 0.2413], ["O", "4e", 0.0339, 0.2408, 0.9674], ["O", "4e", 0.2463, 0.5362, 0.4701], ["O", "4e", 0.2592, 0.0277, 0.4664], ["O", "4e", 0.4661, 0.5328, 0.2409], ["O", "4e", 0.4741, 0.7415, 0.9631]], "relaxed_in": "r²SCAN", "starting_structure": "a calculated one from the Alexandria database"}, "values": {"refractive_index_at_long_wavelengths": 1.85, "electronic_permittivity": 3.41, "refractive_index_at_589_nm": 1.89, "refractive_index_at_589_nm_by_polarisation": {"at 28° from a": 1.87, "along b": 1.89, "at 27° from c": 1.89}, "birefringence_at_long_wavelengths": 0.016, "birefringence_at_589_nm": 0.021, "abbe_number": 26, "onset_of_direct_absorption_at_1_per_μm_eV": 3.01, "onset_above_band_gap_eV": 0.15, "onset_of_direct_absorption_at_10_per_μm_eV": 5.58, "direct_absorption_at_589_nm_per_μm": 0, "efficiency_of_an_ideal_solar_cell_0.5_μm_thick_by_direct_absorption_percent": 3.6}, "ground_state": {"method": "r²SCAN", "program": "dft", "energy_above_hull_meV_per_atom": 0, "magnetic_order": "ferromagnetic", "kind_of_order_is_decided_in_this_method": false}, "notes_on_the_results": {"notes": ["Every transition is moved up by 1.90 eV, which makes the least direct gap 3.01 eV, as in HSE06. The band gap in HSE06 is 2.86 eV, and without phonons nothing is absorbed between the two.", "The transition across r²SCAN's least direct gap, at a point near k = (0.48, 0.26, 0.26), is forbidden or nearly so: its Kane energy 2|p|²/m is under 0.01 eV. No transition at that point up to 3.0 eV higher has a mean Kane energy of 1 eV.", "The polarisations' onsets lie close together: their spread, from where one reaches 1 per μm to where all do, is 0.04 eV.", "Up to 10 eV, the mean ε₂, smoothed by 0.1 eV, has peaks of 0.35 at 3.1 eV, 0.29 at 3.8 eV, 1.1 at 5.7 eV and 4.8 at 9.0 eV.", "Sunlight (AM1.5G) offers 2.7 mA/cm² above the band gap of 2.86 eV, of which a film 500 nm thick on a mirror, with no reflection at its front, absorbs 1.5 by direct transitions. With only the radiative loss of a perfect absorber with that gap, a film's efficiency would be 3.6%. That is as uncertain as the absorption near the edge.", "The shift exceeds the gap that it corrects, so the strength of the absorption near the edge is uncertain. Where that absorption is strong, the index is uncertain too, even at long wavelengths. In a magnet one shift for all transitions is crude, and those within an ion's own shell, which colour many such crystals, are missing. If p, d or f levels of Sb form a band edge, spin–orbit coupling mixes them, which can brighten a weak or forbidden transition, though not one that parity forbids.", "The remaining notes are on the crystal's structure and ground state.", "The magnetic order is undecided, since the lowest states are too close to rank with confidence.", "Without a U, the gap in r²SCAN of a compound with moments on an open d shell can be several times too narrow."]}, "run_times": {"this_property": ["HSE06 single point with band energies (36 atoms, 3×3×3 k-mesh, bands at 8 k-points, spin-polarised): 97 s on 32 vCPUs (AMD EPYC).", "r²SCAN single point with independent-particle optics (36 atoms, 96 k-points, 48-point k-mesh for the optics, 287 bands, k·p interpolation between the k-points, spin-polarised): 2.1 min on 16 vCPUs (AMD EPYC).", "r²SCAN single point with independent-particle optics (36 atoms, 96 k-points, 1 k-point for the optics, 57 empty bands, spin-polarised): 1.9 min on 16 vCPUs (AMD EPYC).", "Together these used 1.9 vCPU-hours."]}}